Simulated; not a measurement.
{"property": "formation energy and charge levels of a defect in a 2D semiconductor or insulator", "host": "monolayer WSe₂ (2H)", "formula": "WSe2", "defect": "Ta on a site of W beside a vacancy on a site of Se", "symbol": "Ta_W–v_Se", "series": ["Atoms on a site of W, beside a vacancy on a site of Se, in monolayer WSe₂, with what is put in changing", "Monolayers with Ta on the site of a cation beside a vacancy on the site of an anion, with the host changing"], "method": "Plane-wave PAW DFT in our DFT code, on a free-standing monolayer that repeats only in its plane, with no symmetry and no vibrations. r²SCAN+rVV10 made 58 rough relaxations in a cell of 48 sites at one k-point, from different sites, remade bonds, random moves and net spins, and from the lowest neutral shapes among 120 relaxations in the learned potential PET-MAD and in another. r²SCAN+rVV10 relaxed the lowest few at each charge in the main cell of 108 sites at Γ, and HSE06, which has no dispersion here, relaxed the lowest few of those, and each charge's shape at the next. r²SCAN+rVV10 also tried HSE06's lowest. rev-vdW-DF2 relaxed only r²SCAN+rVV10's lowest, or failing that HSE06's. Each of these three functionals has its own lattice, which is held. Forces were brought under 0.025 eV/Å. The charges from −2 to +2 were tried. The screened hybrid is a single point on HSE06's structure. It is r²SCAN with a share of exact exchange that follows the sheet's calculated screening, from 6% at short range to 100% at long range. Spin–orbit coupling is only in the values that name it, which are single points with any moment along the normal. Each listed charge's lowest state in the main cell was tested by our DFT code's search for lower electronic states. A charged cell is corrected to a lone defect by our own form of the dielectric-slab correction (after Komsa and others, Phys. Rev. X 4, 031044), with r²SCAN+rVV10's static polarisabilities and the far atoms' potentials.", "lab_check_and_known_error": "This kind missed its lab check for levels, sites and ionisation energies, and passed it for the type of doping. The levels were measured by tunnelling in Mo and W dichalcogenides on substrates, while these sheets are free, and are themselves uncertain by 0.1 to 0.35 eV. With spin–orbit shifts added, HSE06's one-electron levels missed 21 measured depths by 0.30 eV on average (14% of the gap, against a mark of 10%), mostly by being shallower, and ordered 87% of clearly different pairs rightly. Its charge transition levels missed 12 by 0.29 eV (15%), the screened hybrid's by 0.27 (14%), and both ordered only 55% rightly. HSE06 had the measured type of doping in 24 of 26 cases, and the site, shape or spin in 10 of 14, some of them measured on thicker crystals, and two hosts' ionisation energies missed by 3% on average. Before doubtful measurements were set aside those were 25 of 29, 10 of 15 and, for three hosts, 6%. No formation energy was checked against a measurement. In r²SCAN+rVV10, and mostly in Mo and W dichalcogenides, a cell about twice as large moved formation energies and levels by 0.02 eV on average (under 1% of the mean energy or gap), though a shallow carrier's can move by 0.2. In that functional VASP repeated 49 formation energies to 0.02 eV on average (0.7% of their mean size), and 99 levels to under 0.01 eV (0.3% of the gap). In 59 cases from across this kind, a search with three times the starts found an HSE06 state that was over 0.1 eV lower (4% of a typical gap) at 10 of 195 charges, by up to 0.85 eV, though at none in a Mo or W dichalcogenide.", "definitions": "A defect counts as named while its guests stay near their sites and no other atom leaves its own by most of a bond. Other defects of the same atoms, such as swaps, weren't searched in full. Charge transition levels are thermodynamic, between the lowest shapes and spins found at each charge, and include the weakly screened energy of charging a sheet in vacuum. Of the band gaps, only the screened hybrid's and G₀W₀'s have that energy too, so a level just beyond another method's edge (a negative depth) can be inside a free sheet's gap. The screened hybrid's depths can be a few tenths of an eV too large, as its gap is mostly wider than G₀W₀'s and lacks spin–orbit coupling. A substrate or a dielectric would narrow the gap, and make donors and acceptors shallower. A carrier spreads over the cell if its mean weight on the outer half of the atoms is over 60% of that on all. A charge that is only such a carrier isn't counted, and a method that doesn't hold a charge has no value for its levels. A defect that is positive at mid-gap acts as a donor, and one that is negative as an acceptor, while a neutral one may still be a deep trap. There two charges are given where a level lies within 0.1 eV, and a neutral defect's spread carrier counts as given up. The screening length is 2π times the in-plane polarisability. One-electron levels are Kohn–Sham eigenvalues above that method's valence band, aligned by the far atoms with no charge correction. They're among the ten bands on either side of the last filled one, less those that spread over the cell. Without spin or spin–orbit coupling each holds two electrons. HSE06's solid reservoirs have r²SCAN+rVV10's cells, which are scaled to its own minimum unless they hold layers, chains or molecules. In a limit that is rich in one of the host's elements, the monolayer sets the other's, and no further compound is considered. A method in which the monolayer is unstable against its elements has no such limits. Heights count from the bent sheet, and nearest atoms are in Å from the defect's middle, with z along the normal. Moments are Hirshfeld's. A small v is a vacancy.", "notes": ["At the charge +2, r²SCAN+rVV10 didn't hold a further hole at the defect.", "In r²SCAN+rVV10 the level to the charge -2 lies well inside the conduction band, and isn't listed.", "In the screened hybrid the charge +1 is stable over less than 0.15 eV, which is within the method's error."], "host_values": {"lattice_constants_Å": {"HSE06": [3.287], "r²SCAN+rVV10": [3.299], "rev-vdW-DF2": [3.304]}, "bonds_in_HSE06_Å": {"W–Se": [2.52]}, "band_gap_eV": {"HSE06": 2.08, "screened hybrid": 2.58, "r²SCAN+rVV10": 1.7, "rev-vdW-DF2": 1.6, "r²SCAN+rVV10 with spin–orbit coupling": 1.41, "G₀W₀ from r²SCAN, on HSE06's structure": 2.35}, "valence_band_from_the_vacuum_eV": {"HSE06": -5.47, "screened hybrid": -5.77, "r²SCAN+rVV10": -5.34, "rev-vdW-DF2": -5.31, "r²SCAN+rVV10 with spin–orbit coupling": -5.09}, "static_screening_length_in_r²SCAN+rVV10_Å": 44.1, "formation_energy_eV_per_formula_unit": {"HSE06": -1.94, "r²SCAN+rVV10": -1.62, "rev-vdW-DF2": -1.48}}, "formation_energy_when_neutral_eV": {"caution": "Some of these results are doubtful; see the notes after them.", "from bcc Ta, bcc W and solid Se (P3_121)": {"HSE06": 2.1, "r²SCAN+rVV10": 2.08, "rev-vdW-DF2": 2.02}, "on the two limits": "They are lower bounds, since a guest's own compounds with the host's elements may form first, which can raise them by several eV.", "W-rich, with Ta from bcc Ta": {"HSE06": 1.13, "r²SCAN+rVV10": 1.26, "rev-vdW-DF2": 1.28}, "Se-rich, with Ta from bcc Ta": {"HSE06": 0.16, "r²SCAN+rVV10": 0.45, "rev-vdW-DF2": 0.54}, "notes_on_the_results": {"caution": ["In rev-vdW-DF2 a carrier spreads over the cell, unlike in HSE06."]}}, "energy_to_part_it_into_its_two_neutral_defects_eV": {"HSE06": 0.11, "r²SCAN+rVV10": 0.07, "rev-vdW-DF2": 0.05}, "charge_with_the_Fermi_level_at_mid_gap": {"HSE06": "-1", "screened hybrid": "-1", "r²SCAN+rVV10": "-1", "rev-vdW-DF2": "-1"}, "charges_stable_within_the_gap": {"HSE06": [0, -1], "screened hybrid": [1, 0, -1]}, "charge_transition_levels": [{"transition": "(+1/0)", "caution": "Some of these results are doubtful; see the notes after them.", "from_the_vacuum_eV": {"HSE06": -5.75, "screened hybrid": -5.74}, "above_the_valence_band_eV": {"HSE06": -0.27, "screened hybrid": 0.03}, "below_the_conduction_band_eV": {"HSE06": 2.35, "screened hybrid": 2.55}, "notes_on_the_results": {"caution": ["The defect overlaps its images, so this value depends on the cell's size. At the charge +1 the carrier is lower when spread over the cell in HSE06, where a higher state that holds it is counted."]}}, {"transition": "(0/-1)", "caution": "Some of these results are doubtful; see the notes after them.", "from_the_vacuum_eV": {"HSE06": -4.92, "screened hybrid": -4.92, "r²SCAN+rVV10": -4.88, "rev-vdW-DF2": -4.89, "r²SCAN+rVV10 with spin–orbit coupling": -4.73}, "above_the_valence_band_eV": {"HSE06": 0.55, "screened hybrid": 0.84, "r²SCAN+rVV10": 0.46, "rev-vdW-DF2": 0.42, "r²SCAN+rVV10 with spin–orbit coupling": 0.36}, "below_the_conduction_band_eV": {"HSE06": 1.52, "screened hybrid": 1.73, "r²SCAN+rVV10": 1.24, "rev-vdW-DF2": 1.18, "r²SCAN+rVV10 with spin–orbit coupling": 1.06}, "notes_on_the_results": {"caution": ["In rev-vdW-DF2 and r²SCAN+rVV10 with spin–orbit coupling a carrier spreads over the cell, unlike in HSE06."]}}], "agreement_of_the_methods": "HSE06, r²SCAN+rVV10 and rev-vdW-DF2 agree on the sign of the formation energy from the elements, and span 0.08 eV, or 4% of the largest. HSE06, screened hybrid, r²SCAN+rVV10 and rev-vdW-DF2 agree on its charge at mid-gap. From the vacuum, the 2 functionals' (+1/0) levels span 0.01 eV, or 0% of HSE06's gap. From the vacuum, the 4 functionals' (0/-1) levels span 0.04 eV, or 2% of HSE06's gap.", "states": [{"charge": 1, "method": "HSE06", "net_spin_μB": 0, "structure": "One Ta lies 0.21 Å sideways from a site of W, with 5 Se at 2.53 and 2.58 (×4) Å and 6 W at 3.02 (×2), 3.28 (×2) and 3.52 (×2) Å. A site of Se is empty, and around it W–W is 3.06 Å, against 3.29 Å in the perfect sheet. The two sites are 2.52 Å apart.", "Bader_charges_e": ["Ta +1.49"], "one_electron_levels_in_the_gap_eV": {"HSE06": ["0.23: empty, 63% on W, 31% on Se, 6% on Ta", "1.86: empty, 62% on W, 31% on Se, 8% on Ta"]}, "charge_correction_eV": 0.67, "nearest_atoms": ["Ta 0.00 -0.84 -0.08", "Se 1.62 -1.94 1.60", "Se -1.62 -1.94 1.60", "Se 0.00 0.87 -1.94", "W 1.53 1.75 -0.16", "W -1.53 1.75 -0.16", "Se 1.64 -2.02 -1.70", "Se -1.64 -2.02 -1.70", "Se 3.16 0.87 1.58", "Se -3.16 0.87 1.58", "Se -1.58 3.60 1.57", "Se 1.58 3.60 1.57", "W 3.28 -1.02 -0.06", "W -3.28 -1.02 -0.06", "W -1.71 -3.93 -0.01", "W 1.71 -3.93 -0.01"]}, {"charge": 0, "method": "HSE06", "net_spin_μB": 1, "structure": "One Ta lies 0.19 Å sideways from a site of W, with 5 Se at 2.54 and 2.58 (×4) Å and 6 W at 3.04 (×2), 3.28 (×2) and 3.49 (×2) Å. A site of Se is empty, and around it W–W is 3.07 Å, against 3.29 Å in the perfect sheet. The two sites are 2.52 Å apart.", "largest_moments_μB": ["W 0.29", "W 0.28", "Ta 0.11"], "Bader_charges_e": ["Ta +1.50"], "one_electron_levels_in_the_gap_eV": {"HSE06": ["1.87: up, empty, 62% on W, 31% on Se, 8% on Ta", "2.07: up, empty, 60% on W, 32% on Se, 9% on Ta", "0.47: down, empty, 58% on W, 32% on Se, 10% on Ta", "1.89: down, empty, 62% on W, 31% on Se, 7% on Ta"], "r²SCAN+rVV10 with spin–orbit coupling": ["1.26 (×2): empty"]}, "nearest_atoms": ["Ta 0.00 -0.85 -0.10", "Se -1.62 -1.93 1.60", "Se 1.62 -1.93 1.60", "Se 0.00 0.89 -1.94", "W 1.53 1.77 -0.15", "W -1.53 1.77 -0.15", "Se -1.64 -2.01 -1.71", "Se 1.64 -2.01 -1.71", "Se -3.16 0.88 1.58", "Se 3.16 0.88 1.58", "Se -1.58 3.61 1.57", "Se 1.58 3.61 1.57", "W 3.27 -1.01 -0.06", "W -3.28 -1.01 -0.06", "W -1.69 -3.91 -0.01", "W 1.69 -3.91 -0.01"]}, {"charge": -1, "method": "HSE06", "net_spin_μB": 0, "structure": "One Ta lies 0.06 Å along the normal and 0.12 Å sideways from a site of W, with 5 Se at 2.55 (×3) and 2.57 (×2) Å and 6 W at 3.10 (×2), 3.27 (×2) and 3.38 (×2) Å. A site of Se is empty, and around it W–W is 3.06 Å, against 3.29 Å in the perfect sheet. The two sites are 2.52 Å apart.", "Bader_charges_e": ["Ta +1.52"], "one_electron_levels_in_the_gap_eV": {"HSE06": ["2.00: empty, 66% on W, 29% on Se, 5% on Ta"], "r²SCAN+rVV10 with spin–orbit coupling": ["1.31 (×2): empty"]}, "charge_correction_eV": 0.75, "nearest_atoms": ["Ta 0.00 -0.89 -0.13", "Se 1.61 -1.89 1.60", "Se -1.61 -1.89 1.60", "W -1.53 1.80 -0.15", "W 1.53 1.80 -0.14", "Se 0.00 0.92 -1.92", "Se 1.65 -1.98 -1.75", "Se -1.65 -1.98 -1.75", "Se 3.15 0.90 1.57", "Se -3.15 0.90 1.57", "Se -1.58 3.64 1.58", "Se 1.58 3.64 1.58", "W 3.27 -0.98 -0.07", "W -3.27 -0.98 -0.07", "W 1.64 -3.85 -0.03", "W -1.64 -3.85 -0.03"]}], "run_times": ["r²SCAN+rVV10 single point in our DFT code (48 atoms): 18 s on 4 vCPUs (AMD EPYC).", "r²SCAN+rVV10 rough relaxations of the search, up to eight in turn, in our DFT code, 14 runs (47 atoms): 74 to 1,566 s each on 4 vCPUs (AMD EPYC).", "relaxations with a learned potential, and not DFT (47 atoms): 7 s on one shared H100.", "relaxations with the learned potential PET-MAD, and not DFT (47 atoms): 57 s on 16 vCPUs (Intel Xeon).", "r²SCAN+rVV10 single point in our DFT code, 4 runs (107 to 108 atoms): 36 to 122 s each on 16 vCPUs (AMD EPYC).", "r²SCAN+rVV10 relaxation in our DFT code, 7 runs (107 atoms): 94 to 284 s each on 16 vCPUs (AMD EPYC).", "HSE06 single point in our DFT code (108 atoms): 14 s on one H200.", "HSE06 relaxation in our DFT code, 4 runs (107 atoms): 17 to 18 s each on one H200.", "HSE06 search for a lower electronic state in our DFT code, 3 runs (107 atoms): 37 to 82 s each on one H200.", "screened hybrid single point in our DFT code (108 atoms): 24 s on one H100.", "screened hybrid single point with a search for a lower electronic state in our DFT code, 2 runs (107 atoms): 38 to 65 s each on one H200.", "rev-vdW-DF2 single point in our DFT code (108 atoms): 27 s on 16 vCPUs (AMD EPYC).", "rev-vdW-DF2 relaxation with a search for a lower electronic state in our DFT code, 3 runs (107 atoms): 60 to 173 s each on 16 vCPUs (AMD EPYC).", "r²SCAN+rVV10 search for a lower electronic state in our DFT code, 2 runs (107 atoms): 285 to 593 s each on 16 vCPUs (AMD EPYC).", "screened hybrid single point with a search for a lower electronic state in our DFT code (107 atoms): 112 s on one H100.", "r²SCAN+rVV10 spin–orbit single point in our DFT code (108 atoms): 14 s on one H100.", "r²SCAN+rVV10 spin–orbit single point with a search for a lower electronic state in our DFT code, 2 runs (107 atoms): 19 to 41 s each on one H200."]}